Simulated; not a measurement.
{"formula": "Zr2CP", "space_group": "P6_3/mmc", "property": "electric field gradients and quadrupole couplings", "method": {"name": "r²SCAN", "program": "dft", "known_error": "In our tests on 74 crystals, 83 quadrupole couplings of various elements lay typically 10% from the measured ones, and within 25% four times in five, though small ones can be far off."}, "notes": ["The gradients are for atoms at rest. Vzz is the tensor's principal value of largest size. A coupling is the size of eQVzz/h, for the isotope's tabulated quadrupole moment Q (Stone, IAEA, INDC(NDS)-0833, 2021)."], "caution": "Some of these results are doubtful; see the notes after them.", "structure": {"cell": {"a": 3.467, "c": 12.172}, "sites": [["Zr", "4f", "1/3", "2/3", 0.6049], ["C", "2a", 0, 0, 0], ["P", "2c", "1/3", "2/3", 0.25]], "relaxed_in": "r²SCAN", "starting_structure": "a calculated one from the Alexandria database"}, "values": {"sites": {"Zr": {"Vzz_1e21_V_per_m2": -2.03, "asymmetry": 0.0, "Vzz_axis": "along c", "isotope": "91Zr", "quadrupole_coupling_size_MHz": 8.66, "highest_NQR_line_MHz": 2.6}, "C": {"Vzz_1e21_V_per_m2": 0.25, "asymmetry": 0.0}, "P": {"Vzz_1e21_V_per_m2": -0.78, "asymmetry": 0.0}}}, "ground_state": {"method": "r²SCAN", "program": "dft", "energy_above_hull_meV_per_atom": 38, "magnetic_order": "none"}, "notes_on_the_results": {"notes": ["At C and P, a coarser mesh of k-points may change the gradient by up to a quarter, or by 0.04 × 10²¹ V/m² where it is small."]}, "run_times": {"this_property": ["r²SCAN single point with electric field gradients (8 atoms, 4,032 k-points): 8 s on 16 vCPUs (AMD EPYC).", "r²SCAN single point with electric field gradients (8 atoms, 1,944 k-points): 15 s on 4 vCPUs (AMD EPYC).", "Together these used 3.1 vCPU-minutes."]}}